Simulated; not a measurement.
{"formula": "CsRbGeO2S", "space_group": "C2/m", "property": "orbital make-up of the electronic states", "method": {"name": "r²SCAN, with Löwdin's projections of the states", "program": "our DFT code", "known_error": "In our tests on 61 crystals, our DFT code and VASP agreed within 0.05 eV on a centre and 1 point on a share nine times in ten, but another choice of orbitals often changes a share by 10 to 60% of itself, and typically moves a centre by 0.1 eV, or by 0.3 for an early metal's d and 0.7 for a metal's p."}, "notes": ["Our DFT code projects the states on free atoms' orbitals, made orthogonal by Löwdin's method, and our own script averages over energy, so counts and shares are approximate.", "A shell's centre is the mean energy of the middle 80% of its filled states, over all its element's atoms, and its marks are the means around their 10% and 90% points. Its count includes its share of the bonds, so a formally empty shell has one too.", "Energies are from the valence-band top, and states are counted down to −12 eV, or −17 for Cs 5p, Rb 4p and Ge 4s. A shell may have gaps between its marks, so its centre is a mean and needn't be a level. Weight in a distant band can pull a mark far out, and the centre too.", "The shares of the highest filled and the lowest empty state are means over any states that are degenerate with them. Those within 0.3 eV can differ, since a flatter band nearby can outweigh that state.", "The empty d shell of Cs isn't projected on, so the other atoms' shares take in part of that weight.", "These states are calculated without spin–orbit coupling, which would split Cs 5p and Rb 4p.", "The remaining notes are on the crystal's structure and ground state.", "The gap in r²SCAN is typically 20 to 30% too narrow, by our tests."], "caution": "Some of these results are doubtful; see the notes after them.", "values": {"filled_shells": {"Cs 5p": {"electrons_per_atom": 5.9, "centre_eV": -7.48, "lower_mark_eV": -7.7, "upper_mark_eV": -7.0}, "Rb 4p": {"electrons_per_atom": 6.0, "centre_eV": -9.89, "lower_mark_eV": -10.3, "upper_mark_eV": -9.7}, "Ge 4s": {"electrons_per_atom": 0.7, "centre_eV": -7.39, "lower_mark_eV": -11.8, "upper_mark_eV": -5.1}, "Ge 4p": {"electrons_per_atom": 1.4, "centre_eV": -4.61, "lower_mark_eV": -11.7, "upper_mark_eV": -1.7}, "O 2p": {"electrons_per_atom": 5.1, "centre_eV": -2.28, "lower_mark_eV": -5.6, "upper_mark_eV": -0.8}, "S 3p": {"electrons_per_atom": 5.0, "centre_eV": -0.95, "lower_mark_eV": -3.8, "upper_mark_eV": -0.2}}, "shares_within_0.3_eV_of_the_valence_band_top_percent": {"S 3p": 83, "O 2p": 12, "Ge 4p": 1, "the rest": 4}, "shares_within_0.3_eV_of_the_conduction_band_bottom_percent": {"Ge 4s": 11, "S 3p": 9, "O 2p": 7, "the rest": 72}, "shares_of_the_highest_filled_state_percent": {"S 3p": 90, "O 2p": 7, "Ge 4p": 1, "the rest": 2}, "shares_of_the_lowest_empty_state_percent": {"Ge 4s": 9, "S 3p": 7, "O 2p": 6, "the rest": 77}}, "structure": {"cell": {"a": 12.363, "b": 6.571, "c": 9.297, "beta": 128.01}, "sites": [["Cs", "4i", 0.2475, 0, 0.8606], ["Rb", "4i", 0.4432, 0, 0.6326], ["Ge", "4i", 0.116, 0, 0.1723], ["O", "4g", 0, 0.1946, 0], ["O", "4i", 0.2743, 0, 0.2208], ["S", "4i", 0.1065, 0, 0.3963]], "relaxed_in": "r²SCAN", "starting_structure": "a calculated one from the Open Quantum Materials Database"}, "ground_state": {"method": "r²SCAN", "program": "our DFT code", "energy_above_hull_meV_per_atom": 23, "magnetic_order": "none"}, "notes_on_the_results": {"notes": ["What a shell has below the lowest energy that is counted, as in the 2s bands of N, O and F, is left out, so its count can be short. That limit may run through a band here, so the marks and centres of Ge 4p may depend on it.", "The highest energy at which Cs 5p holds most of the states is −7.21 eV, and the next band begins 0.20 eV above that. The highest energy at which Rb 4p holds most of the states is −9.66 eV, and the next band begins 1.80 eV above that.", "The rest of the states lies in shells that aren't named, such as most elements' outer s, or in no orbital, as between the atoms. At the conduction-band bottom it is so large that the named shells are a poor description. Most metals' empty p shells aren't projected on, so their neighbours' counts and shares take in part of that weight."]}, "run_times": {"this_property": ["Our DFT code, r²SCAN single point with density of states (12 atoms, 5×5×5 k-mesh, 10×10×10 k-mesh for the density of states): 56 s on 16 vCPUs (Intel Xeon)."]}}